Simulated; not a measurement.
{"formula": "BaPd2In2", "space_group": "I4/mmm", "property": "plasma frequency and Fermi velocity", "method": {"name": "r²SCAN", "program": "The DFT code and BoltzTraP2 26.3.1", "known_error": "In our tests on 28 metals, its plasma frequencies missed the measured ones by 13% in the median and were mostly too high, most of all in the magnets Fe and FeSn, at 1.7 and 2.6 times the measured."}, "notes": ["BoltzTraP2 interpolated the bands from 1380 irreducible k-points. The sums over the Fermi surface are at 300 K, without spin–orbit coupling. The plasma frequency is Drude's, unscreened. All electrons are taken to have one mean free path λ, which isn't calculated. Correlations that make electrons heavier are left out."], "caution": "The crystal's structure or ground state is in some doubt; see the notes after the results.", "structure": {"cell": {"a": 4.796, "c": 21.566}, "sites": [["Ba", "4e", 0, 0, 0.1317], ["Pd", "4d", 0, 0.5, 0.25], ["Pd", "4e", 0, 0, 0.4345], ["In", "4c", 0, 0.5, 0], ["In", "4e", 0, 0, 0.3083]], "relaxed_in": "r²SCAN", "starting_structure": "a calculated one from the Alexandria database"}, "values": {"plasma_frequency_eV": 4.27, "rms_fermi_velocity_1e5_m_per_s": 6.02, "resistivity_times_mean_free_path_1e-16_ohm_m2": 16.8, "lowest_plasma_frequency_eV": 1.88, "highest_plasma_frequency_eV": 5.06, "resistivity_times_mean_free_path_along_best_axis_1e-16_ohm_m2": 12.1, "resistivity_times_mean_free_path_along_worst_axis_1e-16_ohm_m2": 76.8}, "ground_state": {"method": "r²SCAN", "program": "dft", "energy_above_hull_meV_per_atom": 33, "magnetic_order": "none"}, "notes_on_the_results": {"notes": ["The plasma frequency is 5.06 eV in the ab plane and 1.88 along c, with a root mean square of 4.27. On their own k-mesh, these sums have 0.48 states per eV and atom at the Fermi level.", "The resistivity times λ is 12.1 × 10⁻¹⁶ Ω m² in the ab plane and 76.8 along c, with a harmonic mean of 16.8.", "The remaining notes are on the crystal's structure and ground state.", "Another structure of this formula, one from Alexandria in space group P4/nmm, lies 15 meV per atom below the crystal."]}, "run_times": {"this_property": ["r²SCAN single point with band energies (10 atoms, 243 k-points, bands at 46 k-points): 37 s on 4 vCPUs (Intel Xeon).", "r²SCAN single point with band energies, 9 runs (10 atoms, 243 k-points): from 12 s to 32 s (both of those: bands at 320 k-points) on 16 vCPUs, summing to 3.0 min.", "BoltzTraP2, band interpolation and Boltzmann transport, 5 runs (10 atoms, 10 bands): from 5 s (46 irreducible k-points) to 16 s (1,380 irreducible k-points) on 4 vCPUs (Intel Xeon), summing to 40 s.", "Together these used 54 vCPU-minutes."]}}